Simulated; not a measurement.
{"formula": "Na3CeSb2S6", "space_group": "C2/m", "property": "relaxed structure and formation energy", "method": {"name": "r²SCAN", "program": "dft", "known_error": "On compounds other than oxides and halides in our tests, it missed measured formation enthalpies by 0.06 eV per atom and volumes by 1.6% on average. Its competing phases and elements may have used any of our builds. Put on one zero, their energies agreed within 0.13 meV per atom in nine of ten, but about one magnetic run in fifty ended in another state."}, "notes": ["A learned potential took the relaxation's first steps, and DFT finished it. No distortion of lower symmetry was looked for, except any that an order of spins or orbitals brings, so the crystal may be unstable against one.", "The values with spin–orbit coupling rest on a further run, with no atom moved and the spins started along c. All the others leave it out.", "The hull is built from a list of measured and predicted phases of these elements, in the same method. Most of those were relaxed by a learned potential and then loosely by DFT, which in a few left the potential's cell as it was.", "A label such as Na1 counts that element's sites, in the structure's order.", "The formation energy is relative to bcc Na, fcc Ce, rhombohedral Sb and orthorhombic S₈.", "Our list of phases has no other structure of this formula, so none was compared.", "r²SCAN leaves the 4f electron of trivalent Ce at the Fermi level, which can make an insulator a metal. A partly filled 4f shell has several states in r²SCAN, and a calculation can end in one that is up to 0.1 eV per atom above the lowest.", "r²SCAN can choose the wrong magnetic order, or give one to a crystal that really has none.", "The moment on Ce is the spin alone, without the orbital moment, which opposes the spin and is usually larger."], "caution": "Some of these results are doubtful; see the notes after them.", "values": {"formation_energy_eV_per_atom": -1.197, "energy_above_hull_meV_per_atom": 39, "cohesive_energy_eV_per_atom": 3.7, "band_gap_eV": 0.93, "gap_is_direct": false, "least_direct_gap_eV": 0.94, "density_g_per_cm3": 3.79, "volume_Å3_per_atom": 23.53, "magnetic_order": "ferromagnetic", "kind_of_order_is_decided_in_this_method": false, "net_moment_μB_per_formula_unit": 1.0, "formation_energy_with_spin_orbit_eV_per_atom": -1.191, "band_gap_with_spin_orbit_eV": 0.84, "dimensions_of_bonding": 3, "is_polar": false, "nearest_neighbours_Å": {"Sb–S": 2.77, "Ce–S": 2.85, "Na–S": 2.87}, "neighbours": {"Na1": "6 S (2 at 2.88 and 4 at 2.96 Å) [NaS₆ octahedron, angles 86 to 94°]", "Na2": "6 S (2 at 2.87, 2 at 2.96 and 2 at 2.97 Å) [NaS₆ octahedron, angles 86 to 95°]", "Ce": "6 S (4 at 2.85 and 2 at 2.86 Å) [CeS₆ octahedron, angles 87 to 93°]", "Sb": "6 S (4 at 2.77 and 2 at 2.78 Å) [SbS₆ octahedron]", "S1": "2 Sb at 2.78 Å, 1 Ce at 2.86 Å and 3 Na (1 at 2.88 and 2 at 2.97 Å)", "S2": "2 Sb at 2.77 Å, 1 Ce at 2.85 Å and 3 Na (1 at 2.87 and 2 at 2.96 Å)"}, "lowest_mixture_of_other_formulas": [{"formula": "NaSbS2", "space_group": "C2/c", "share_of_atoms": 0.667, "formation_energy_eV_per_atom": -0.808, "structure_is_from": "the Materials Project"}, {"formula": "NaCeS2", "space_group": "R-3m", "share_of_atoms": 0.333, "formation_energy_eV_per_atom": -2.094, "structure_is_from": "the Materials Project"}], "energy_above_that_mixture_meV_per_atom": 39}, "structure": {"cell": {"a": 7, "b": 12.13, "c": 7.047, "beta": 109.31}, "sites": [["Na", "2a", 0, 0, 0], ["Na", "4g", 0, 0.3311, 0], ["Ce", "2d", 0, 0.5, 0.5], ["Sb", "4h", 0, 0.1668, 0.5], ["S", "4i", 0.2361, 0, 0.7344], ["S", "8j", 0.2482, 0.3289, 0.7323]], "relaxed_in": "r²SCAN", "before_relaxation": {"source": "a calculated one from the Alexandria database", "space_group": "C2/m", "cell": {"a": 7.03, "b": 12.177, "c": 7.085, "beta": 109.26}, "sites": [["Na", "2a", 0, 0, 0], ["Na", "4g", 0, 0.3294, 0], ["Ce", "2d", 0, 0.5, 0.5], ["Sb", "4h", 0, 0.1664, 0.5], ["S", "4i", 0.238, 0, 0.7319], ["S", "8j", 0.2459, 0.3304, 0.7298]]}}, "notes_on_the_results": {"notes": ["Through its 6 S, each Na shares edges with 6 Na, 2 Ce and 4 Sb, and corners with 2 Ce and 4 Sb. Through its 6 S, Ce shares edges with 6 Na and 6 Sb, and corners with 6 Na. Through its 6 S, Sb shares edges with 6 Na, 3 Ce and 3 Sb, and corners with 6 Na.", "The magnetic order is undecided, since the lowest states are too close to rank with confidence.", "The magnetic order is in doubt, since the runs that ranked the orders may have filled the orbitals differently.", "The band gap is indirect, from the zone-boundary point k = (0.5, 0.5, 0) to Γ. Both edges of the gap belong to the majority spin. The least direct gap within one spin lies at Γ. Here k is in the reciprocal axes of the conventional cell.", "Beside the open 4f shell of trivalent Ce, the gap in r²SCAN usually opens at the 4f levels, and one of this size was typically a third of HSE06's in our tests."]}, "run_times": {"relaxation_and_ground_state": ["The learned potential PET-MAD, first guess at the structure, which DFT may not use (12 atoms): 10 s on 4 vCPUs (AMD EPYC).", "r²SCAN single point, 5 runs (12 atoms, spin-polarised): from 2.3 min (4×4×4 k-mesh, light settings) to 5.3 min (36 k-points) on 4 vCPUs (Intel Xeon), summing to 19 min.", "r²SCAN single point, 5 runs (spin-polarised): from 25 s (24 atoms, 20 k-points, light settings) to 94 s (12 atoms, 192 k-points) on 16 vCPUs (Intel Xeon), summing to 4.7 min.", "r²SCAN single point (48 atoms, 36 k-points, spin-polarised): 6.2 min on 32 vCPUs (Intel Xeon).", "r²SCAN relaxation (12 atoms, 80 k-points, spin-polarised, 5 steps): 2.2 min on 16 vCPUs (Intel Xeon).", "r²SCAN single point (12 atoms, 36 k-points, light settings): 23 s on 4 vCPUs (Intel Xeon).", "r²SCAN single point, 5 runs (spin-polarised): from 14 s (24 atoms, 24 k-points, light settings) to 1.9 min (48 atoms, 36 k-points) on 16 vCPUs (Intel Xeon), summing to 4.2 min.", "r²SCAN single point with band energies, 2 runs (12 atoms, 135 k-points, spin-polarised): 2.0 min (bands at 153 k-points) and 2.2 min (bands at 43 k-points) on 16 vCPUs (Intel Xeon).", "r²SCAN single point with band energies (12 atoms, 36 k-points, bands at 17 k-points, spin-polarised): 3.7 min on 4 vCPUs (Intel Xeon).", "r²SCAN+SOC single point with band energies (12 atoms, 36 k-points, bands at 17 k-points): 6.8 min on 16 vCPUs (Intel Xeon).", "Together these used 11 vCPU-hours."]}}